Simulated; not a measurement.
{"formula": "Zr2MnAl3", "space_group": "P6_3/mmc", "property": "altermagnetism and spin splitting", "method": {"name": "r²SCAN", "program": "our DFT code", "known_error": "Its classing of a given order agreed with a second analysis for all 137 antiferromagnets in our tests, so it is as sure as the calculated order and structure."}, "notes": ["The remaining notes are on the crystal's structure and ground state.", "r²SCAN can give a metal moments that are too large, or that the real one lacks, and can choose the wrong order."], "caution": "The crystal's structure or ground state is in some doubt; see the notes after the results.", "values": {"is_altermagnet": false, "largest_spin_moment_within_a_sphere_μB": 3.49, "best_other_order_less_best_altermagnet_meV_per_magnetic_atom": -81}, "structure": {"cell": {"a": 5.32, "c": 8.573}, "sites": [["Zr", "4f", "1/3", "2/3", 0.0606], ["Mn", "2a", 0, 0, 0], ["Al", "6h", 0.8313, 0.6626, 0.25]], "relaxed_in": "r²SCAN", "starting_structure": "a calculated one from the Open Quantum Materials Database"}, "ground_state": {"method": "r²SCAN", "program": "our DFT code", "energy_above_hull_meV_per_atom": 0, "magnetic_order": "antiferromagnetic"}, "repeats": [{"of": "an analysis of altermagnetism", "report": ["VASP calculated it again in r²SCAN, from its magnetic order and with no atom moved. The largest moment in an atom's sphere is 3.50 μB, where it was 3.49.", "Spin symmetry: it isn't an altermagnet, since a translation takes one spin's atoms to the other's, which makes the two spins' bands the same at every k-point. VASP made no search of its own for magnetic orders. It recalculated the best order that isn't an altermagnet and the ground state's best order that is one. Against the best order that isn't an altermagnet, that rival lies 81 meV per Mn higher. That compares the best order of each sort on the structure and k-points of the search's rougher runs, and so leaves out what each gains by relaxing."], "run_times": {"this_calculation": ["VASP, r²SCAN single point (24 atoms, 12 k-points, spin-polarised, light settings): 9.0 min on 4 vCPUs (AMD EPYC).", "VASP, r²SCAN single point, 4 runs (spin-polarised): from 5.2 min (12 atoms, 320 k-points) to 38 min (24 atoms, 128 k-points) on 16 vCPUs (AMD EPYC), summing to 81 min.", "Together these used 22 vCPU-hours."]}}], "notes_on_the_results": {"notes": ["In the calculated order, spins are opposed in all of the Mn–Mn pairs at 4.29 Å and in 2/3 at 5.32 Å. The real crystal's pattern can be another.", "It isn't an altermagnet, since a translation takes one spin's atoms to the other's, which makes the two spins' bands the same at every k-point. Of the orders that were searched, the best altermagnet lies 81 meV per Mn higher. That compares the best order of each sort on the structure and k-points of the search's rougher runs, and so leaves out what each gains by relaxing.", "The remaining notes are on the crystal's structure and ground state.", "A non-collinear magnetic order, of which none was calculated, is likely to be lower.", "In its magnetic order, a distortion shifts atoms by up to 0.03 Å, which is averaged out in the structure that is given."]}}